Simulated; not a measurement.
{"material": "amorphous Si₈₀B₂₀ oxynitride with 40% N", "nominal_atomic_percent": {"B": 7.74, "N": 24.52, "O": 36.77, "Si": 30.97}, "how_its_cells_were_made": "The learned potential PET-MAD-S 1.6 cooled 6 melts of about 99 atoms (starting temperature 3900 to 4400 K) at 110 to 120 K/ps, with its pressure corrected to DFT's, to 45% of their starting temperature, and then to 300 K in a few ps. VASP, in r²SCAN+rVV10 without spin, then relaxed each glass's atoms and volume at 0 K. Springs kept the hot anions from pairing. So fast a quench leaves more disorder than a real glass has, and the composition may really crystallise or unmix.", "caution": "Some of these results are doubtful; see the notes after them.", "cell": "Number 1 of 6. One cell's values scatter about the glass's.", "atoms_in_the_cell": {"B": 8, "N": 24, "O": 36, "Si": 30}, "structure": {"method": "A learned potential's quench, last relaxed in r²SCAN+rVV10 by our DFT code.", "cubic_cell_side_angstrom": 11.036, "positions_angstrom": {"B": [[7.79, 4.29, 6.6], [1.85, 8.99, 9.65], [1.95, 5.84, 4.46], [10.53, 5.17, 4.43], [9.33, 2.91, 2.44], [0.86, 10.77, 1.59], [1.1, 6.56, 2.75], [4.91, 6.14, 7.66]], "N": [[8.68, 9.5, 5.72], [7.24, 9.6, 1.48], [7.35, 8.97, 9.64], [4.12, 0.97, 8.6], [5.24, 10.77, 10.85], [9.91, 8.6, 8.4], [5.17, 5.54, 6.35], [10.31, 4.33, 5.58], [1.81, 7.93, 8.6], [1.4, 0.86, 1.35], [3.46, 9.46, 4.65], [6.3, 9.88, 4.22], [7.83, 3.07, 6.15], [3.58, 5.72, 8.09], [0.79, 5.21, 3.6], [0.64, 6.88, 1.42], [4.31, 0.46, 5.82], [5.52, 8.03, 10.93], [9.43, 8.28, 0.33], [3.63, 3.07, 6.64], [2.05, 7.07, 3.69], [7.58, 6.77, 2.18], [7.23, 7.2, 5.0], [9.09, 8.47, 3.2]], "O": [[4.79, 9.24, 8.68], [1.44, 4.4, 1.12], [1.28, 5.63, 9.84], [6.11, 5.17, 3.75], [4.87, 6.05, 1.57], [0.22, 8.65, 6.37], [5.86, 6.83, 8.35], [1.64, 0.69, 5.44], [2.3, 2.89, 2.95], [10.2, 1.78, 5.2], [10.53, 11.02, 6.97], [3.23, 6.9, 10.68], [0.0, 6.27, 7.25], [6.72, 4.27, 1.42], [8.69, 6.51, 9.49], [3.26, 0.59, 3.26], [4.63, 7.2, 4.26], [10.69, 3.0, 2.5], [10.14, 5.05, 0.06], [8.31, 5.44, 6.98], [2.71, 9.99, 9.85], [3.96, 1.86, 1.08], [0.3, 9.61, 1.87], [6.41, 2.13, 11.03], [8.64, 3.13, 3.59], [0.82, 8.87, 10.55], [5.84, 9.05, 6.42], [8.45, 0.03, 3.34], [7.94, 4.02, 10.15], [3.67, 8.31, 1.99], [10.79, 10.45, 4.36], [8.73, 2.63, 1.25], [6.06, 0.8, 2.22], [9.56, 5.95, 3.94], [2.53, 5.32, 5.51], [9.97, 4.33, 8.53]], "Si": [[5.38, 1.15, 0.76], [1.04, 3.77, 2.55], [4.98, 9.99, 5.36], [0.63, 5.51, 0.28], [6.3, 5.6, 2.18], [0.33, 7.79, 7.74], [6.38, 9.51, 0.05], [7.46, 3.25, 0.45], [2.73, 1.55, 2.09], [2.56, 6.48, 9.24], [2.99, 0.1, 4.76], [9.98, 5.08, 7.09], [5.85, 8.16, 9.23], [9.17, 3.01, 5.14], [6.94, 10.65, 2.83], [3.46, 8.11, 3.62], [8.3, 8.27, 1.65], [5.76, 6.25, 4.92], [7.12, 8.87, 5.41], [0.05, 0.51, 5.53], [4.06, 1.58, 7.11], [4.2, 10.6, 9.41], [8.35, 6.99, 3.72], [9.3, 9.9, 4.11], [0.04, 8.38, 0.79], [3.62, 4.68, 6.61], [4.29, 7.35, 0.79], [8.85, 8.15, 9.69], [9.92, 9.5, 6.91], [9.17, 4.99, 9.8]]}}, "density": {"method": "The volume that VASP's r²SCAN+rVV10 gave after the learned potential's quench.", "known_error": "It was 4% from the measured density (root mean square) in 45 oxide glasses and dense films.", "g_per_cm3": 2.27}, "thermal_conductivity": {"method": "Calculated by the harmonic theory of Allen and Feldman, in r²SCAN+rVV10 without spin, by our plane-wave PAW DFT code. That relaxed the cell's atoms again at its volume, to 0.003 eV/Å, and found its force constants by perturbation theory, at 500 eV and Γ. They were interpolated to 4×4×4 wavevectors, with the long-ranged forces of the Born charges. A mode's diffusivity sums its couplings to the others by the heat flux, and we gave that sum's delta function a Gaussian's standard deviation of 1.8 meV, which is four spacings of the lower half of the modes. The modes have Bose–Einstein statistics, and the structure is frozen at every temperature. Anharmonicity, the long free paths of sound waves, any electrons' heat and a film's interfaces are left out.", "known_error": "It usually reads low, and it failed its check on films. For about 55 bulk oxide glasses at room temperature, it gave a median 0.8 of the measured value, and 0.65 to 1.1 for eight in ten. About a quarter of those were measured as diffusivities, which we multiplied by our own heat capacities. For 19 oxide and nitride films the median was 0.8 too, but that range was 0.5 to 1.6, and it predicted the changes between one laboratory's films no better than assuming none. In–Zn and In–Ga–Zn oxides read 0.45 to 0.75, and no oxide of Hf or Zr could be checked. Other temperatures are nearly unchecked, and the cold values can be much lower still, as Si₃N₄'s was at 100 K.", "at_300_k_w_per_m_k": 0.884, "along_x_y_and_z_at_300_k_w_per_m_k": [0.91, 0.808, 0.932], "by_temperature_w_per_m_k": {"100 K": 0.384, "150 K": 0.568, "200 K": 0.705, "250 K": 0.806, "300 K": 0.884, "400 K": 0.99, "500 K": 1.06, "600 K": 1.1}}, "dielectric_response": {"method": "Perturbation theory in r²SCAN+rVV10 by our DFT code, on a shifted 2×2×2 mesh, with the ions' part from the harmonic modes at Γ. One soft mode can dominate that part in a cell.", "known_error": "These weren't themselves checked against measurements. In 356 oxide cells both constants were a median 2% above those of a method in VASP, whose static constant erred by about 25% against measured oxides. That one was 1.6 to 1.8 times too high for five of nine films with much La or Zr, and only 0.4 to 0.6 of the four highest measured constants, those of Nb₂O₅, SrTa₂O₆, LaLuO₃ and a bismuth borate.", "electronic_dielectric_constant": 2.63, "static_dielectric_constant": 4.61, "mean_born_charges_e": {"B": 1.97, "N": -2.04, "O": -1.71, "Si": 3.16}}, "notes_on_the_results": {"caution": ["In this cell, as last relaxed in r²SCAN+rVV10 by our DFT code, boron has only two neighbours within 2 Å at 2 of 8 sites. The learned potential's fast quench often leaves such atoms, which a real glass needn't have. In r²SCAN+rVV10, cells with them typically have a harmonic mode at 1,800 to 2,100 cm⁻¹, which cells without them lack."]}, "run_times": ["r²SCAN+rVV10 relaxation, perturbation theory with a field and Allen–Feldman sums in our DFT code (98 atoms): 374 s on 16 vCPUs (AMD EPYC)."]}